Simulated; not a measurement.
{"material": "amorphous SiO₂/largely crystalline HfO₂ with an oxide layer of 75% Mo and 25% Ge", "family": "dipole layers between amorphous silica and largely crystalline hafnia", "design": {"dopant": "Ge", "codopant": "Mo", "share": 75}, "added_cations_1e14_per_cm2": {"Ge": 1.81, "Mo": 5.44}, "method": "Learned potentials made this structure. NEP89 quenched the two films, and PET-MAD relaxed them, and then, with every mass set to 25 u, melted the middle of the stack at 5000 K, held it at 3200 K for 4.5 ps, cooled it to 1400 K in 9 ps and then to 100 K, and relaxed it. r²SCAN at 500 eV (PAW, Γ point, dipole correction) then relaxed it for up to 12 steps, towards 0.12 eV/Å. Atoms tagged 0 stayed where the potentials put them, and those tagged 2 moved as one body. The undoped stacks' and crystalline oxides' values were calculated beforehand in the DFT code, with the same PAW files. A threshold shift is the vacuum step of a blank, which is the same stack with a layer of HfO₂, less this stack's.", "check_against_measurements": "This method missed its check: for six elements, differences between mean shifts were 0.32 V off, where 0.25 was allowed and predicting no change gives 0.44. That supports a large change's direction, and not its size. The other quantities are unchecked. No measured shift was compared for Ge. No measured shift was compared for Mo.", "limits": "There is no silicon channel, gate metal or fixed charge, and the layer was put at the interface by hand. The potentials have no explicit long-range electrostatics. PET-MAD's energies favour large dipoles more than r²SCAN's do, so it probably exaggerates differences between layers. The slab's free faces can set its gap. The melt's height is fixed by an assumed volume for each oxide, which the added thickness mostly repeats.", "note": "This is one small glass. Its step scatters from glass to glass by 0.6 to 1.2 V, depending on the layer, so only the mean of many is a prediction. A state's shares are as the DFT code divides it among the atoms, and another division would give other shares.", "zero_of_the_shifts": "The blank only adds HfO₂ to HfO₂, which should shift nothing, yet its vacuum step lies 0.26 ± 0.05 V from that of the stack with no layer, for an unknown cause. So the zero of these shifts is unsure by about that much, and those from the blank were mostly more negative than the measured ones. This layer's mean shift is negative from the blank and positive from the stack with no layer, so the calculation doesn't show which way it moves a threshold.", "threshold_shift_of_all_cells_V": {"mean": -0.179, "standard_error": 0.084, "cells": 123, "mean_from_the_stack_with_no_layer": 0.086}, "r2SCAN": {"vacuum_step_hafnia_less_silica_eV": -2.613, "slab_gap_eV": 1.265, "highest_filled_state_shares": {"O": 0.56, "Si": 0.03, "Hf": 0.0, "Mo": 0.0, "Ge": 0.41}, "lowest_empty_state_shares": {"O": 0.38, "Si": 0.0, "Hf": 0.06, "Mo": 0.56, "Ge": 0.0}, "threshold_shift_V": 1.248, "largest_force_left_eV_per_angstrom": 0.1, "dopants": {"Ge": {"effective_coordination_number": 3.86, "oxygen_bond_angstrom": 1.887, "share_of_its_oxygens_on_Si": 0.38, "share_of_its_oxygens_on_Hf": 0.5}, "Mo": {"effective_coordination_number": 4.06, "oxygen_bond_angstrom": 1.791, "share_of_its_oxygens_on_Si": 0.04, "share_of_its_oxygens_on_Hf": 0.72}}, "Si_O_Si_bridges": 44, "oxygens_on_one_Si": 8, "O_O_bonds": 1}, "structure_from_the_learned_potentials": {"cell_angstrom": [10.5, 10.5, 31.0], "elements": "O O O O O Si Si O Si Si Si Si O O O O O O Si O O O Si O Si Si O Si Si O O O O O O Si O O O O Si O O O O Si Si Si O O O Si Si Si O O O O O O O Si O O O Si O O Si Si O O Hf O O O Hf Hf O O O O Hf O O Hf O O Hf O Hf O O O Hf O O O O O Hf Hf O O O O O O O Hf O O O O O O O Hf Hf Hf Hf O O O O O Hf O O Hf Hf O O Hf Hf O O Hf Hf O Hf Hf O O O O O O Mo O O Ge O O O O Mo Mo O O Ge O O Mo Mo O O O Mo O O O O O", "tags": "000111011101001011000011101100111010001100010100101011000010011110001111122112112121112111222211122221122222211211121122211122222212112112111221111111111111111111111111111111", "positions_angstrom": [[0.65, 7.372, 8.921], [7.923, 1.244, 9.149], [8.606, 9.774, 6.136], [3.678, 3.058, 12.781], [2.633, 10.178, 11.349], [7.582, 7.137, 10.259], [7.054, 9.508, 6.579], [6.604, 8.361, 10.582], [7.956, 2.87, 9.514], [6.184, 4.749, 11.21], [3.577, 5.791, 7.511], [3.118, 8.684, 11.798], [9.646, 9.429, 8.444], [1.666, 3.479, 5.584], [9.085, 7.652, 10.442], [0.365, 2.667, 7.682], [2.267, 8.704, 15.686], [0.086, 7.774, 14.652], [6.63, 6.561, 7.314], [2.725, 1.775, 7.206], [2.504, 6.864, 6.912], [7.392, 6.573, 8.759], [5.044, 3.308, 13.579], [1.178, 3.22, 13.23], [7.107, 0.948, 13.49], [6.426, 0.661, 8.887], [5.594, 0.285, 10.221], [9.6, 2.35, 11.991], [10.016, 9.482, 6.876], [9.395, 3.806, 5.812], [9.128, 3.018, 10.603], [7.349, 5.869, 11.223], [4.672, 9.006, 12.123], [0.58, 0.2, 6.693], [3.29, 5.098, 17.088], [1.262, 1.297, 7.696], [8.175, 3.65, 8.125], [7.003, 2.709, 5.885], [6.622, 3.481, 10.25], [4.827, 5.424, 10.655], [0.353, 3.848, 6.536], [1.536, 0.612, 9.124], [5.041, 6.431, 7.603], [0.049, 1.041, 11.641], [3.737, 4.37, 6.766], [1.442, 8.66, 14.305], [5.783, 1.675, 6.194], [3.136, 2.977, 6.2], [8.431, 1.794, 12.96], [4.432, 2.27, 5.467], [8.611, 3.423, 19.852], [7.929, 3.869, 6.538], [3.264, 5.832, 10.477], [1.512, 0.684, 10.747], [6.676, 9.743, 8.152], [6.801, 7.912, 6.409], [5.627, 1.62, 7.829], [6.175, 0.134, 5.753], [3.068, 7.43, 10.739], [0.434, 5.36, 7.152], [0.163, 8.031, 6.459], [10.218, 8.479, 9.647], [0.405, 9.361, 10.813], [5.977, 4.34, 12.748], [2.375, 8.105, 13.105], [0.928, 6.899, 7.365], [2.892, 5.455, 8.943], [7.207, 5.324, 6.427], [5.926, 9.615, 11.328], [2.32, 3.38, 12.021], [2.34, 4.875, 11.4], [0.154, 8.117, 17.955], [6.341, 0.302, 16.716], [1.661, 0.124, 23.52], [10.406, 8.229, 25.53], [4.407, 10.439, 16.92], [2.802, 9.48, 17.392], [3.409, 1.541, 24.003], [8.578, 8.641, 20.152], [4.807, 6.126, 19.679], [6.91, 0.171, 25.474], [1.711, 1.244, 19.847], [10.407, 6.789, 24.006], [6.891, 4.088, 21.484], [3.44, 9.076, 21.716], [5.006, 3.801, 16.978], [5.157, 7.904, 23.716], [3.369, 1.204, 21.911], [1.835, 10.316, 21.348], [6.963, 9.462, 21.804], [5.158, 9.377, 25.105], [8.669, 5.375, 23.52], [3.408, 0.172, 25.476], [8.655, 7.901, 23.718], [5.065, 10.362, 21.426], [1.39, 0.438, 17.014], [6.956, 0.936, 18.659], [6.904, 8.23, 25.533], [5.158, 2.655, 23.713], [6.909, 5.42, 25.475], [5.158, 4.127, 25.103], [10.466, 2.474, 20.282], [6.069, 3.369, 18.994], [10.411, 5.42, 25.48], [3.408, 5.422, 25.478], [3.409, 8.231, 25.53], [8.669, 0.124, 23.52], [1.66, 5.374, 23.521], [10.41, 0.169, 25.478], [1.492, 5.247, 21.452], [9.262, 5.971, 19.71], [8.658, 2.652, 23.718], [1.689, 6.589, 19.951], [0.2, 9.123, 21.282], [10.309, 3.933, 21.704], [1.657, 7.902, 23.719], [2.364, 5.705, 14.447], [8.672, 5.062, 21.336], [3.406, 6.792, 24.005], [6.906, 6.791, 24.006], [1.658, 9.377, 25.105], [4.109, 3.541, 20.962], [0.595, 5.932, 16.583], [10.423, 3.639, 12.607], [5.163, 0.128, 23.52], [10.41, 2.98, 25.527], [8.658, 9.376, 25.105], [6.906, 2.981, 25.529], [1.661, 2.652, 23.716], [1.66, 4.126, 25.105], [10.361, 7.56, 19.831], [3.41, 2.98, 25.53], [3.394, 6.281, 21.857], [5.238, 5.144, 21.366], [6.907, 1.542, 24.004], [6.223, 8.526, 16.993], [0.088, 1.157, 21.906], [8.662, 4.126, 25.104], [3.443, 7.654, 20.141], [6.566, 1.489, 21.452], [8.966, 10.175, 21.48], [10.41, 1.539, 24.003], [5.159, 5.377, 23.519], [4.459, 0.946, 19.755], [8.903, 1.053, 20.117], [3.878, 7.752, 18.013], [2.081, 2.234, 10.919], [5.363, 8.735, 20.065], [5.685, 7.143, 17.9], [10.424, 2.581, 18.178], [3.52, 2.827, 18.208], [9.937, 9.754, 12.534], [6.935, 10.29, 12.373], [9.641, 1.624, 15.662], [8.865, 9.333, 16.392], [7.04, 7.039, 19.06], [1.932, 5.048, 15.937], [0.477, 1.92, 16.638], [10.399, 6.502, 21.9], [2.308, 9.245, 19.448], [6.957, 8.066, 20.596], [7.163, 0.256, 14.928], [5.822, 1.906, 13.523], [7.149, 2.261, 19.853], [3.29, 2.342, 19.871], [1.743, 3.649, 20.213], [0.833, 10.043, 13.702], [4.688, 3.861, 15.04], [9.715, 7.844, 16.345], [5.897, 5.67, 16.959], [8.488, 6.688, 16.42], [1.547, 3.179, 15.852], [6.041, 2.21, 16.587], [6.913, 6.664, 21.74]]}, "structure_after_r2SCAN": {"cell_angstrom": [10.5, 10.5, 31.0], "elements": "O O O O O Si Si O Si Si Si Si O O O O O O Si O O O Si O Si Si O Si Si O O O O O O Si O O O O Si O O O O Si Si Si O O O Si Si Si O O O O O O O Si O O O Si O O Si Si O O Hf O O O Hf Hf O O O O Hf O O Hf O O Hf O Hf O O O Hf O O O O O Hf Hf O O O O O O O Hf O O O O O O O Hf Hf Hf Hf O O O O O Hf O O Hf Hf O O Hf Hf O O Hf Hf O Hf Hf O O O O O O Mo O O Ge O O O O Mo Mo O O Ge O O Mo Mo O O O Mo O O O O O", "tags": "000111011101001011000011101100111010001100010100101011000010011110001111122112112121112111222211122221122222211211121122211122222212112112111221111111111111111111111111111111", "positions_angstrom": [[0.65, 7.372, 8.921], [7.923, 1.244, 9.149], [8.606, 9.774, 6.136], [3.847, 2.976, 13.007], [2.787, 10.104, 11.202], [7.589, 7.131, 10.25], [7.054, 9.508, 6.579], [6.54, 8.301, 10.543], [8.067, 2.84, 9.498], [6.315, 4.71, 11.211], [3.577, 5.791, 7.511], [3.321, 8.66, 11.748], [9.646, 9.429, 8.444], [1.666, 3.479, 5.584], [9.057, 7.708, 10.436], [0.365, 2.667, 7.682], [3.027, 8.935, 15.568], [0.67, 7.998, 14.93], [6.63, 6.561, 7.314], [2.725, 1.775, 7.206], [2.504, 6.864, 6.912], [7.392, 6.573, 8.759], [5.325, 3.166, 13.608], [1.347, 3.242, 13.198], [7.448, 0.876, 13.351], [6.426, 0.661, 8.887], [5.639, 0.295, 10.249], [9.86, 2.345, 11.852], [10.016, 9.482, 6.876], [9.395, 3.806, 5.812], [9.361, 2.947, 10.45], [7.436, 5.866, 11.24], [4.815, 9.104, 12.204], [0.58, 0.2, 6.693], [4.205, 4.977, 17.222], [1.262, 1.297, 7.696], [8.175, 3.65, 8.125], [7.003, 2.709, 5.885], [6.799, 3.414, 10.344], [4.987, 5.318, 10.53], [0.353, 3.848, 6.536], [1.536, 0.612, 9.124], [5.041, 6.431, 7.603], [0.362, 1.053, 11.6], [3.737, 4.37, 6.766], [1.978, 8.848, 14.341], [5.783, 1.675, 6.194], [3.136, 2.977, 6.2], [8.701, 1.804, 12.83], [4.432, 2.27, 5.467], [9.684, 3.407, 19.89], [7.929, 3.869, 6.538], [3.437, 5.791, 10.442], [1.79, 0.765, 10.707], [6.676, 9.743, 8.152], [6.801, 7.912, 6.409], [5.627, 1.62, 7.829], [6.175, 0.134, 5.753], [3.328, 7.396, 10.714], [0.434, 5.36, 7.152], [0.163, 8.031, 6.459], [10.232, 8.481, 9.66], [0.492, 9.232, 10.864], [6.086, 4.295, 12.747], [2.577, 8.077, 13.054], [0.928, 6.899, 7.365], [2.892, 5.455, 8.943], [7.207, 5.324, 6.427], [6.049, 9.618, 11.316], [2.593, 3.361, 12.093], [2.624, 4.855, 11.485], [1.025, 8.241, 17.979], [7.332, 0.164, 16.674], [2.746, 0.121, 23.538], [11.491, 8.226, 25.549], [5.367, 10.335, 16.989], [3.723, 9.438, 17.343], [4.494, 1.537, 24.022], [9.63, 8.657, 20.14], [5.842, 6.113, 19.686], [7.995, 0.168, 25.493], [2.794, 1.23, 19.898], [11.492, 6.786, 24.025], [7.964, 4.098, 21.549], [4.484, 9.084, 21.718], [5.925, 3.654, 16.98], [6.242, 7.9, 23.735], [4.432, 1.204, 21.932], [2.87, 10.3, 21.371], [8.027, 9.407, 21.822], [6.243, 9.374, 25.124], [9.754, 5.372, 23.539], [4.493, 0.168, 25.495], [9.74, 7.898, 23.737], [6.153, 10.323, 21.449], [2.412, 0.537, 17.136], [8.052, 0.923, 18.634], [7.989, 8.226, 25.551], [6.243, 2.652, 23.732], [7.994, 5.417, 25.494], [6.243, 4.123, 25.122], [11.553, 2.492, 20.311], [7.138, 3.333, 19.021], [11.496, 5.417, 25.499], [4.493, 5.419, 25.496], [4.494, 8.228, 25.549], [9.754, 0.12, 23.539], [2.745, 5.371, 23.54], [11.495, 0.166, 25.496], [2.572, 5.244, 21.48], [10.298, 6.035, 19.743], [9.744, 2.649, 23.736], [2.73, 6.557, 19.965], [1.216, 9.134, 21.356], [11.377, 3.959, 21.72], [2.742, 7.899, 23.738], [3.419, 5.82, 14.57], [9.729, 5.062, 21.342], [4.492, 6.788, 24.024], [7.991, 6.788, 24.025], [2.744, 9.373, 25.124], [5.266, 3.509, 21.003], [1.615, 5.919, 16.627], [10.683, 3.655, 12.414], [6.248, 0.125, 23.538], [11.495, 2.976, 25.546], [9.744, 9.372, 25.124], [7.992, 2.978, 25.548], [2.746, 2.649, 23.735], [2.746, 4.122, 25.124], [11.44, 7.591, 19.896], [4.496, 2.977, 25.548], [4.469, 6.287, 21.878], [6.328, 5.146, 21.388], [7.992, 1.539, 24.023], [7.016, 8.349, 16.865], [1.141, 1.167, 21.943], [9.747, 4.123, 25.123], [4.468, 7.653, 20.14], [7.722, 1.428, 21.463], [9.987, 10.207, 21.466], [11.495, 1.536, 24.022], [6.244, 5.373, 23.538], [5.588, 0.895, 19.803], [10.064, 1.02, 20.044], [4.802, 7.694, 18.027], [2.46, 2.242, 10.928], [6.395, 8.717, 20.097], [6.61, 7.012, 17.877], [11.662, 2.797, 18.262], [4.565, 2.725, 18.302], [10.302, 9.75, 12.585], [7.217, 10.224, 12.238], [10.447, 1.556, 16.067], [9.298, 9.469, 16.717], [8.029, 7.074, 18.993], [2.92, 5.021, 15.974], [1.441, 1.977, 16.722], [11.476, 6.515, 21.924], [3.238, 9.191, 19.467], [8.014, 8.045, 20.547], [7.716, 0.168, 14.763], [6.116, 1.776, 13.446], [8.235, 2.216, 19.818], [4.394, 2.282, 19.984], [2.885, 3.604, 20.367], [1.287, 10.166, 13.709], [5.209, 3.601, 15.153], [10.347, 8.059, 16.574], [6.82, 5.519, 16.952], [9.354, 6.713, 16.673], [2.327, 3.194, 15.69], [7.008, 2.104, 16.601], [7.988, 6.663, 21.722]]}, "run_times": ["melt and quench of 2 cells with the learned potential PET-MAD, 64 runs (174 atoms): 3,781 to 7,024 s each on 4 vCPUs (AMD EPYC, Intel Xeon).", "r²SCAN relaxation, 128 runs (174 atoms): 132 to 1,080 s each on 16 vCPUs (AMD EPYC, Intel Xeon).", "HSE06 single point, 3 runs (174 atoms): 662 to 1,084 s each on 16 vCPUs (AMD EPYC, Intel Xeon)."]}